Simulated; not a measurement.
{"formula": "SrScNi10", "space_group": "Pmmm", "property": "orbital make-up of the electronic states", "method": {"name": "r²SCAN, with Löwdin's projections of the states", "program": "our DFT code", "known_error": "In our tests on 61 crystals, our DFT code and VASP agreed within 0.05 eV on a centre and 1 point on a share nine times in ten, but another choice of orbitals often changes a share by 10 to 60% of itself, and typically moves a centre by 0.1 eV, or by 0.3 for an early metal's d and 0.7 for a metal's p."}, "notes": ["Our DFT code projects the states on free atoms' orbitals, made orthogonal by Löwdin's method, and our own script averages over energy, so counts and shares are approximate.", "A shell's centre is the mean energy of the middle 80% of its filled states, over all its element's atoms, and its marks are the means around their 10% and 90% points. Its count includes its share of the bonds, so a formally empty shell has one too.", "Energies are from the Fermi level, and states are counted down to −12 eV, or −17 for Sc 3d. A shell may have gaps between its marks, so its centre is a mean and needn't be a level. Weight in a distant band can pull a mark far out, and the centre too.", "Densities of states are of both spins, and are converged to about 5%, except beside narrow peaks and in dips. Those at the Fermi level are averaged over about 0.1 eV, so beside a steep edge they take in its tail.", "The rest of the states lies in shells that aren't named, such as most elements' outer s, or in no orbital, as between the atoms. Most metals' empty p shells aren't projected on, so their neighbours' counts and shares take in part of that weight.", "The empty d shell of Sr is projected on for the shares, and not for the counts.", "The d shells of Sr and Sc are wide enough to take in part of the neighbours' states, so their weight in the filled states and at the Fermi level can be too high.", "The remaining notes are on the crystal's structure and ground state.", "r²SCAN can give a metal moments that are too large, or that the real one lacks, and can choose the wrong order."], "structure": {"cell": {"a": 3.913, "b": 4.843, "c": 8.435}, "sites": [["Sr", "1a", 0, 0, 0], ["Sc", "1g", 0, 0.5, 0.5], ["Ni", "1d", 0.5, 0, 0.5], ["Ni", "1f", 0.5, 0.5, 0], ["Ni", "2q", 0, 0, 0.3454], ["Ni", "2r", 0, 0.5, 0.1855], ["Ni", "4v", 0.5, 0.2562, 0.262]], "relaxed_in": "r²SCAN", "starting_structure": "a calculated one from the Alexandria database"}, "values": {"filled_shells": {"Sc 3d": {"electrons_per_atom": 1.8, "centre_eV": -2.52, "lower_mark_eV": -4.7, "upper_mark_eV": -0.6}, "Ni 3d": {"electrons_per_atom": 8.9, "centre_eV": -1.94, "lower_mark_eV": -3.6, "upper_mark_eV": -0.6}}, "states_at_the_fermi_level_per_eV_per_atom": 0.78, "mean_states_per_eV_per_atom_in_ranges_from_the_fermi_level": {"−1.5 to 0 eV": 2.09, "−0.3 to 0 eV": 1.01, "0 to 0.3 eV": 0.69, "0 to 1.5 eV": 0.59}, "shares_at_the_fermi_level_percent": {"Ni 3d": 82, "Sc 3d": 3, "Sr 4d": 2, "the rest": 13}, "states_at_the_fermi_level_per_eV_per_atom_of_its_element": {"Sr 4d": 0.2, "Sc 3d": 0.27, "Ni 3d": 0.76}}, "ground_state": {"method": "r²SCAN", "program": "our DFT code", "energy_above_hull_meV_per_atom": 32, "magnetic_order": "ferromagnetic"}, "notes_on_the_results": {"notes": ["Within 1.5 eV of the Fermi level the density of states, per eV and atom and averaged over about 0.1 eV, is highest (2.73) at −1.10 eV. Within 1.5 eV of the Fermi level it is lowest (0.43) at +0.90 eV."]}, "run_times": {"this_property": ["Our DFT code, r²SCAN single point with density of states, 2 runs (12 atoms, 360 k-points, 1,904-point k-mesh for the density of states, spin-polarised): 94 s to 1.8 min each on 16 vCPUs (AMD EPYC).", "Of these, the runs added for the analysis of the shells (methods run: r²SCAN) used 25 vCPU-minutes.", "Of these, the runs added for the analysis of the Fermi level (methods run: r²SCAN) used 28 vCPU-minutes.", "A calculation may also rest on runs that weren't added for it."]}}